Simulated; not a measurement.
{"formula": "CsCu2I3", "space_group": "Cmcm", "property": "the gap in a hybrid whose share of exact exchange follows the crystal's screening", "method": {"name": "a dielectric-dependent hybrid, starting from the crystal as relaxed in r²SCAN+rVV10", "program": "dft", "run_in": "DD-r²SCANH with spin–orbit coupling", "in_general": "DD-r²SCANH is r²SCAN with a share 1/ε∞ of exact exchange at every range. Elements beyond Ni bring spin–orbit coupling, except beside some lanthanides. Zero-point motion, narrowing wide gaps by up to 1 eV, is omitted. Allowing for both, over 39 solids (Riemelmoser et al., 2026, Nat. Commun. 17, 8323) its mean error was 0.1 eV for gaps under 4.5 eV and 0.4 above. HSE06 rivals it only below 2 eV. The DFT code gives the permittivity and the levels, and our own scripts find the band edges among them.", "caveats": ["This hybrid has no fitted number, but its authors chose r²SCAN as its base by agreement with measured band gaps, and this crystal may have been among those compared."]}, "structure": {"cell": {"a": 10.077, "b": 13.066, "c": 6.178}, "sites": [["Cs", "4c", 0, 0.1625, 0.25], ["Cu", "8e", 0.3709, 0, 0], ["I", "4c", 0, 0.63, 0.25], ["I", "8g", 0.2219, 0.8846, 0.25]], "relaxed_in": "r²SCAN+rVV10", "starting_structure": "a measured one from the Crystallography Open Database"}, "values": {"band_gap_by_DD-r²SCANH_in_eV": 4.04, "excess_of_the_least_direct_gap_over_the_band_gap_by_DD-r²SCANH_in_eV": 0, "electronic_permittivity_by_r²SCAN": 4.2}, "notes_on_the_results": {"notes": ["The DFT code calculated the crystal as relaxed in r²SCAN+rVV10, with no atom moved, in the dielectric-dependent hybrid DD-r²SCANH, which here is r²SCAN with 23.8% exact exchange at every range.", "That share is the inverse of the electronic permittivity, which by perturbation theory in r²SCAN is 4.20, the mean of the principal values 4.08, 4.12 and 4.40.", "Band gap in DD-r²SCANH, with spin–orbit coupling: 4.04 eV, direct, at Γ. Without the coupling the band gap is 4.16 eV. The change that the coupling makes was found on a coarser k-mesh."]}, "run_times": {"this_calculation": ["r²SCAN DFPT permittivity and Born charges with their ground state (12 atoms, 48 k-points, further k-points of its own for the field's response): 24 s on 16 vCPUs (AMD EPYC).", "r²SCAN-based global hybrid single point with band energies, 2 runs (12 atoms): 54 s (12 k-points, bands at 1 k-point) and 2.7 min (36 k-points, bands at 2 k-points) on 16 vCPUs.", "r²SCAN+SOC single point with band energies (12 atoms, 16 k-points, with a search for the band edges over many further k-points): 15 s on 16 vCPUs (AMD EPYC).", "r²SCAN-based global hybrid+SOC single point (12 atoms, 12 k-points): 4.0 min on 16 vCPUs (AMD EPYC).", "Together these used 2.2 vCPU-hours."]}}